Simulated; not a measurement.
{"formula": "Os2Si3", "space_group": "Pbcn", "property": "relaxed structure and ground state", "method": {"name": "SCAN", "program": "VASP 6.6.1", "in_general": "The crystal is relaxed with density functional theory in VASP, a plane-wave PAW code, using SCAN, a meta-GGA functional, with spin. DFT starts from a learned potential's guess (PET-MAD or PET-OMat) where that lies near the starting structure, and from the starting structure too where the guess goes far. A few collinear magnetic orders are tried wherever a moment survives, and the relaxation keeps the starting symmetry unless such an order lowers it. All this is at 0 K, for perfectly ordered crystals, without zero-point energy, spin–orbit coupling, a Hubbard U or long-range dispersion forces. VASP gives the energies, forces and stresses, and our own optimiser moves the atoms and the cell, with the stress corrected for the finite cutoff."}, "values": {"volume_Å3_per_atom": 13.79, "density_g_per_cm3": 11.2, "formation_energy_eV_per_atom": -0.45, "band_gap_eV": 0.85, "least_direct_gap_eV": 0.85, "magnetic_order": "none"}, "structure": {"cell": {"a": 11.12, "b": 8.909, "c": 5.566}, "sites": [["Os", "4c", 0, 0.0366, 0.25], ["Os", "4c", 0, 0.5774, 0.25], ["Os", "8d", 0.2447, 0.187, 0.2352], ["Si", "8d", 0.0745, 0.2049, 0.9437], ["Si", "8d", 0.1304, 0.3936, 0.395], ["Si", "8d", 0.1806, 0.0631, 0.5867]], "relaxed_in": "SCAN", "starting_structure": "a calculated one from the Materials Project", "before_relaxation": {"space_group": "Pbcn", "cell": {"a": 11.195, "b": 8.966, "c": 5.598}, "sites": [["Os", "4c", 0, 0.0371, 0.25], ["Os", "4c", 0, 0.577, 0.25], ["Os", "8d", 0.2448, 0.1872, 0.2374], ["Si", "8d", 0.0745, 0.2043, 0.9418], ["Si", "8d", 0.1312, 0.3951, 0.397], ["Si", "8d", 0.1809, 0.0633, 0.5894]]}}, "notes_on_the_results": {"notes": ["Relaxed Os₂Si₃: space group Pbcn, 40 atoms in the primitive cell, 13.79 Å³ per atom, 11.20 g/cm³", "Neighbours: Os1 has 8 Si at 2.38 to 2.76 Å and 4 Os (2 at 2.86 and 2 at 3.03 Å). Os2 has 6 Si (2 at 2.33, 2 at 2.37 and 2 at 2.46 Å) and 4 Os (2 at 3.00 and 2 at 3.11 Å). Os3 has 7 Si at 2.36 to 2.52 Å and 4 Os (3 at 3.00 and 1 at 3.03 Å). Si1 has 5 Os at 2.37 to 2.55 Å and 3 Si (1 at 2.63, 1 at 2.72 and 1 at 2.78 Å). Si2 has 4 Os at 2.33 to 2.46 Å and 2 Si at 2.74 and 2.80 Å. Si3 has 5 Os at 2.36 to 2.76 Å and 4 Si at 2.63 to 2.80 Å.", "Formation energy: −0.450 eV per atom, from hcp Os (space group P6_3/mmc) and Si (space group Fd-3m).", "Magnetism: no moments survive from a start with parallel spins.", "Band gap (SCAN): 0.85 eV, direct, at Γ."]}, "run_times": {"this_calculation": ["The learned potential PET-MAD, first guess at the structure, which DFT may not use (40 atoms): 28 s on 4 vCPUs (AMD EPYC).", "VASP, SCAN single point (40 atoms, 8 k-points, spin-polarised, light settings): 17 min on 4 vCPUs (Intel Xeon).", "VASP, SCAN single point, 2 runs (40 atoms): 8.6 min (54 k-points) and 12 min (64 k-points) on 16 vCPUs (AMD EPYC).", "The learned potential PET-OMat, finite-difference Hessian to precondition DFT's relaxation (40 atoms): 9 s on 4 vCPUs (Intel Xeon).", "VASP, SCAN relaxation (40 atoms, 24 k-points, 4 steps): 13 min on 16 vCPUs (AMD EPYC).", "VASP, SCAN single point with band energies (40 atoms, 54 k-points, bands at 78 k-points): 58 min on 16 vCPUs (AMD EPYC).", "Together these used 26 vCPU-hours."]}}